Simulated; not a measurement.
{"formula": "Bi12CrO20", "space_group": "I23", "property": "electric field gradients and quadrupole couplings", "method": {"name": "r²SCAN+U (U = 1 eV on Cr)", "program": "dft", "known_error": "In our tests on 74 crystals, none a known magnet or with a U, 83 quadrupole couplings lay typically 10% from the measured ones, but small ones can be far off, and in four salts with nearly degenerate d orbitals Fe's Mössbauer splittings were mostly 1.6 to 3 times too large."}, "notes": ["The gradients are for atoms at rest. Vzz is the tensor's principal value of largest size. A coupling is the size of eQVzz/h, for the isotope's tabulated quadrupole moment Q (Stone, IAEA, INDC(NDS)-0833, 2021, and for Bi arXiv:2503.19488). A site's number counts its element's sites in the structure's order. The gradients are calculated with harder PAW data than usual, which can change the gradients at elements other than Bi by about a tenth.", "Spin–orbit coupling is left out, which can move the gradients at and beside Bi. In our tests it moved some heavy elements' by next to nothing, and Bi's in Bi₂Se₃ by over half.", "The gradients are those of the magnetic state, whose order, uneven filling of the orbitals or slight distortion can give a site a gradient or an asymmetry that the structure's symmetry forbids. Where it makes a site's atoms differ, the largest is given. An NQR line leaves out the hyperfine field of that order, which would split it.", "The remaining notes are on the crystal's structure and ground state.", "In our tests on oxides, the gap in r²SCAN with a U missed measured ones by 0.5 eV on average, and was about as often too wide as too narrow.", "With spin–orbit coupling a gap in r²SCAN+U is usually too narrow, so it needn't be nearer the real one than the gap without.", "r²SCAN+U can choose the wrong magnetic order, or give one to a crystal that really has none."], "caution": "The crystal's structure or ground state is in some doubt; see the notes after the results.", "structure": {"cell": {"a": 10.196}, "sites": [["Bi", "24f", 0.0167, 0.1764, 0.6813], ["Cr", "2a", 0, 0, 0], ["O", "8c", 0.1007, 0.1007, 0.1007], ["O", "8c", 0.3047, 0.3047, 0.3047], ["O", "24f", 0.0123, 0.3667, 0.2519]], "relaxed_in": "r²SCAN+U (U = 1 eV on Cr)", "starting_structure": "a guess, made by putting other elements into another crystal's structure, and relaxing or resizing it with learned potentials"}, "values": {"sites": {"Bi": {"Vzz_1e21_V_per_m2": -62.3, "asymmetry": 0.2, "Vzz_axis": "at 22° to its shortest bond (to O)", "isotope": "209Bi", "quadrupole_coupling_size_MHz": 636, "highest_NQR_line_MHz": 106}, "Cr": {"Vzz_1e21_V_per_m2": 0.0}, "O1": {"Vzz_1e21_V_per_m2": 3.1, "asymmetry": 0.0, "isotope": "17O", "quadrupole_coupling_size_MHz": 1.92, "highest_NQR_line_MHz": 0.576}, "O2": {"Vzz_1e21_V_per_m2": -6.29, "asymmetry": 0.0, "isotope": "17O", "quadrupole_coupling_size_MHz": 3.89, "highest_NQR_line_MHz": 1.17}, "O3": {"Vzz_1e21_V_per_m2": 6.12, "asymmetry": 0.76, "isotope": "17O", "quadrupole_coupling_size_MHz": 3.79, "highest_NQR_line_MHz": 1.04}}}, "ground_state": {"method": "r²SCAN+U", "program": "dft", "energy_above_hull_meV_per_atom": 1, "magnetic_order": "ferromagnetic", "kind_of_order_is_decided_in_this_method": false}, "notes_on_the_results": {"notes": ["By Löwdin's projections, Bi's p orbital along the axis of Vzz holds 0.68 electrons, and the two across it 0.53 each on average. These counts move charge from anions to cations, so they compare only between sites with like neighbours, and to about 0.03 electron. In our tests an imbalance of under 0.2 electron followed the gradient poorly.", "The remaining notes are on the crystal's structure and ground state.", "The magnetic order is undecided, since the lowest states are too close to rank with confidence. The spins lie 8.8 Å or more apart and hardly couple, so they would be paramagnetic at all but the lowest temperatures.", "The electrons with a U may settle in several states, and this is the lowest that a search found in this cell.", "The ground state's band edges weren't searched for again with spin–orbit coupling, so its gap with that may be too wide."]}, "run_times": {"this_property": ["r²SCAN+U single point with electric field gradients (33 atoms, 128 k-points, spin-polarised, 800 eV cutoff): 4.9 min on 16 vCPUs (Intel Xeon).", "r²SCAN+U single point (33 atoms, 128 k-points, spin-polarised): 2.2 min on 16 vCPUs (Intel Xeon).", "Together these used 1.9 vCPU-hours."]}}